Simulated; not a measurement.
{"formula": "YAsO4", "space_group": "I4_1/amd", "property": "point defect", "of": {"defect": "F on O's site"}, "method": {"name": "HSE06 supercell at one k-point, with the atoms held where r²SCAN left them after a search in PBEsol, and corrected for its size", "program": "VASP 6.6.1, with our DFT code for the band gap and the permittivities, and pydefect 0.10.1 for the correction"}, "notes": ["Charges from +1 to −1 were calculated, in a supercell of 48 atoms whose images lie 9.5 Å apart. There, at one mean-value k-point, away from Γ, VASP relaxed eleven defect structures with PBEsol, and then, with r²SCAN, the best at each charge that the defect held. A relaxation stops, often at its first step in the second functional, once it is predicted to gain under 4 meV more in the first or 8 meV in the second, and that gain is counted. One that runs out of steps may have up to 50 meV left. The size correction (after Kumagai and Oba) uses a static permittivity of 8.9 to 10.2 by axis.", "Only the nearest neighbours are listed, so longer bonds may be left out.", "The remaining notes are on the crystal's structure and ground state.", "The gap in r²SCAN is typically 20 to 30% too narrow, by our tests."], "caution": "Some of these results are doubtful; see the notes after them.", "structure": {"origin_choice": 2, "cell": {"a": 7.067, "c": 6.297}, "sites": [["Y", "4a", 0, 0.75, 0.125], ["As", "4b", 0, 0.25, 0.375], ["O", "16h", 0, 0.0686, 0.2008]], "relaxed_in": "r²SCAN", "starting_structure": "a calculated one from the Materials Project"}, "values": {"host_band_gap_eV": 6.11, "stable_charges": [1, -1], "transition_levels": [{"charges": "+1/-1", "above_valence_band_eV": 3.67, "below_conduction_band_eV": 2.44}]}, "ground_state": {"method": "r²SCAN", "program": "our DFT code", "energy_above_hull_meV_per_atom": 0, "magnetic_order": "none"}, "notes_on_the_results": {"notes": ["VASP then ran HSE06 on three of the defect's structures and on the perfect cell, with the atoms held. Those are the states that were stable in r²SCAN or might become so, and the hybrid hasn't tested any other charge. The valence-band top is the perfect cell's highest level, moved by r²SCAN's step from its k-point to the true top, and the gap of 6.1 eV is HSE06's by our DFT code.", "As the Fermi level rises through the gap, the defect's charge goes from +1 to −1. (+1/−1) lies 3.67 eV above the valence-band top and 2.44 eV below the conduction-band bottom. It takes more than one electron at once (negative U), and there the charge 0 lies 0.16 eV higher.", "Counting from the valence-band top, the study from r²SCAN's energies, in the same gap, has (+1/−1) at 3.58 eV.", "At a charge of +1, it has 1 As at 1.81 Å and 2 Y at 2.45 to 2.59 Å, where O had 1 As at 1.69 Å and 2 Y at 2.30 to 2.42 Å. At a charge of −1, it has 2 Y at 2.17 to 2.25 Å, 2 O at 2.40 to 2.55 Å and 1 As at 2.43 Å, where O had 1 As at 1.69 Å and 2 Y at 2.30 to 2.42 Å, and lies 1.0 Å off the site.", "HSE06 often makes so wide a gap too narrow, by a few tenths of an eV or, in the widest, by over 2 eV, so levels may lie further from one edge or both than is given, and one just inside the true gap may be missed."], "on_the_method": {"known_error": "Twenty donors' levels were 0.13 eV from measured ones on average, but the eight deeper than 0.1 eV were 0.3 off and the worst 1.2."}}, "run_times": {"this_property": ["Our DFT code, r²SCAN single point (12 atoms, 4×4×4 k-mesh): 3 s on 4 vCPUs (Intel Xeon 6975P-C).", "Our DFT code, HSE06 single point with band energies (12 atoms, 32 k-points, bands at 2 k-points): 23 s on 16 vCPUs (AMD EPYC).", "Our DFT code, r²SCAN single point with band energies (12 atoms, 5×5×5 k-mesh, bands at 4 k-points): 7 s on 4 vCPUs (AMD EPYC).", "Our DFT code, r²SCAN DFPT Γ-point phonons, permittivity and Born charges with their ground state (12 atoms, 4×4×4 k-mesh, further k-points of its own for the field's response): 17 s on 16 vCPUs (AMD EPYC).", "pydefect, finite-size charge corrections, 12 runs: 2 to 3 s each on 4 vCPUs (AMD EPYC), summing to 29 s.", "Its runs, timed or not, include those on the perfect crystal, and the semilocal search for the defect's structures."]}}